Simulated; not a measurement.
{"formula": "SrCu2GeS4", "space_group": "P3_221", "property": "point defect", "of": {"defect": "Sr vacancy"}, "method": {"name": "r²SCAN supercell at one k-point, searched from several starting structures in PBEsol, corrected for its size, and set against HSE06's band edges", "program": "VASP 6.6.1, with our DFT code for the band edges and the permittivity, and pydefect 0.10.1 for the correction", "known_error": "This sort of defect wasn't checked systematically, but donors' levels deeper than 0.1 eV were 0.4 eV from measured ones on average, and anion vacancies' 0.6 eV; formation energies were 0.5 eV off for Schottky and Frenkel pairs, nearly all in halides, and a like calculation of neutral oxygen vacancies was 0.8 eV off."}, "notes": ["Charges from +2 to −2 were calculated, in a supercell of 72 atoms whose images lie 10.6 Å apart. There, at one mean-value k-point, away from Γ, VASP relaxed 45 defect structures with PBEsol, and then, with r²SCAN, the best at each charge that the defect held. A relaxation stops, often at its first step in the second functional, once it is predicted to gain under 4 meV more in the first or 8 meV in the second, and that gain is counted. One that runs out of steps may have up to 50 meV left. The size correction (after Kumagai and Oba) uses a static permittivity of 10.7 to 11.0 by axis.", "At a charge of 0 or above, the vacancy's holes can bond the anions around it in many ways. So further starting structures brought those anions together, or moved one towards the empty site. The most promising new structures, if any, were also relaxed in r²SCAN, and count where it finds them clearly lower. A still lower one isn't ruled out.", "The remaining notes are on the crystal's structure and ground state.", "r²SCAN puts Cu's and Ag's filled d levels too high, so such a compound's gap is typically 0.6 to 1.1 eV too narrow, and can close."], "caution": "Some of these results are doubtful; see the notes after them.", "structure": {"cell": {"a": 6.138, "c": 15.208}, "sites": [["Sr", "3a", 0.4454, 0, "2/3"], ["Cu", "6c", 0.0752, 0.4237, 0.5782], ["Ge", "3b", 0.2854, 0, "1/6"], ["S", "6c", 0.0371, 0.5277, 0.948], ["S", "6c", 0.1022, 0.7674, 0.5022]], "relaxed_in": "r²SCAN", "starting_structure": "a measured one from the Crystallography Open Database"}, "values": {"host_band_gap_eV": 2.39, "stable_charges": [-1, -2], "further_charges_may_be_stable": true, "transition_levels": [{"charges": "-1/-2", "above_valence_band_eV": null, "below_conduction_band_eV": null}], "formation_energy_with_fermi_level_at_valence_band_top_eV": {"-1": null, "-2": 2.98}, "formation_energy_with_fermi_level_in_mid_gap_eV": 0.59, "growth_for_these_energies": {"favours_the_defect": "most", "chemical_potentials_from_elements_at_0_K_eV": {"Sr": -4.36}, "in_equilibrium_with": ["solid Sr₂GeS₄ from the Materials Project", "solid Cu₃GeS₄ from Alexandria"]}, "opposite_growth": {"chemical_potentials_from_elements_at_0_K_eV": {"Sr": -4.05}, "in_equilibrium_with": ["elemental Cu", "elemental Ge", "solid SrS from the Materials Project"], "adds_to_formation_energy_eV": 0.31}}, "ground_state": {"method": "r²SCAN", "program": "our DFT code", "energy_above_hull_meV_per_atom": 0, "magnetic_order": "none"}, "notes_on_the_results": {"notes": ["Aligned by the mean electrostatic potential, HSE06's valence-band top lies 0.65 eV below r²SCAN's, and its conduction-band bottom 0.19 eV above r²SCAN's, whose gap is 1.54 eV with the supercell's settings. Unless it is said below, a deep level stays put while those edges move, so its depth changes by that edge's shift.", "The level (−1/−2) isn't settled: at a charge of −1, the search for a trapped hole found only one that has at most a quarter of its orbital on any one atom, and whose depth this method can't give. It isn't known whether the defect can turn positive.", "At a charge of −2, its 8 nearest S (at first 3.11 to 3.20 Å away) move about 0.05 Å outwards, and its 6 nearest Cu (at first 3.38 to 3.76 Å away) move about 0.1 Å inwards.", "These further numbers aren't settled. A state at a charge of −1 isn't counted, since a carrier might trap itself more deeply. If it is counted, then by r²SCAN's own states, at 0, −1 and −2, (0/−1) lies 0.09 eV inside the valence band, and (−1/−2) lies 0.24 eV above the valence-band top. A carrier in a wide orbital is counted from its band edge there, and moves with it from r²SCAN to HSE06. The energy of a hole in a wide orbital depends on the cell. At its one k-point, the perfect crystal's highest filled level lies 0.16 eV below the valence-band top. At a charge of −1 the search for a trapped hole found one that is bound by 0.41 eV, but only 13% of it lies on its leading atom. The distortion that traps the hole costs 0.20 eV, so that its light would peak at 1.77 eV.", "Whether a charge more positive than −1 is stable isn't known, since that turns on an energy that this method can't give.", "These numbers aren't settled, and are only for information. With the Fermi level at the valence-band top, the formation energy came out at 2.65 eV or less at a charge of 0 and 2.73 eV or less at −1. A bound isn't a run's energy, but that of the next charge with a weakly bound carrier added.", "With the Fermi level less than 0.90 eV below the conduction-band bottom its energy is below zero, so it would form until it had pushed the Fermi level back.", "The remaining notes are on the crystal's structure and ground state.", "The crystal's relaxation began in space group P3_2 with 24 atoms in the primitive cell, and ended within 0.03 Å of the higher symmetry of space group P3_221.", "An estimate puts this formula's other structure higher. It rests on a stored DFT result in ABINIT's r²SCAN, shifted by a fit to the scale of our DFT code's r²SCAN. Only the shift depends on a structure that a learned potential relaxed."]}, "run_times": {"this_property": ["Our DFT code, r²SCAN single point, 2 runs (24 atoms): 23 s (72 k-points) and 28 s (32 k-points) on 4 vCPUs.", "Our DFT code, HSE06 single point with band energies (24 atoms, 32 k-points, bands at 4 k-points): 4.4 min on 16 vCPUs (AMD EPYC).", "Our DFT code, r²SCAN single point with band energies (24 atoms, 50 k-points, bands at 4 k-points): 16 s on 16 vCPUs (AMD EPYC).", "Our DFT code, r²SCAN DFPT Γ-point phonons, permittivity and Born charges with their ground state (24 atoms, 36 k-points, further k-points of its own for the field's response): 4.0 min on 16 vCPUs (Intel Xeon).", "pydefect, finite-size charge corrections, 25 runs: 2 to 4 s each on 4 vCPUs, summing to 71 s.", "Its runs, timed or not, include those on the perfect crystal, and any on an element, but not those behind its hull of competing phases."]}}